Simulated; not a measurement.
{"material": "amorphous Si₂₂Se₇₈", "family": "selector and phase-change alloys", "design": {"base": "Se", "second": "Si", "second_percent": 22, "third": null, "third_percent": 0, "fourth": null, "fourth_percent": 0}, "nominal_atomic_percent": {"Se": 78.0, "Si": 22.0}, "method": "One cell of this glass, which learned potentials quenched from the melt and DFT then relaxed. One cell's values scatter about the glass's. The melts were cooled under a load, which was chosen to bring six trial glasses near their measured densities. So fast a quench leaves more disorder than a real glass has, and the composition may really crystallise or unmix. VASP then calculated the cells in r²SCAN+rVV10 at one k-point, without spin. A cell counts as relaxed if no force is over 0.15 eV/Å. A learned potential proposes how the ions follow a strain or a field, and directions in which it slides are pinned. That can leave one cell's modulus a fifth too high. The moduli are Voigt's averages, an upper bound. Neighbours are counted within 0.4 Å of the sum of their covalent radii but not across four-membered rings, and their means are over the atoms. The mean bond length averages each kind of bond's median. The formation energy is from the elements' crystals and molecules, whose runs had their own cutoff and k-meshes, with no correction. The electrons' responses are plain r²SCAN's. The spectrum is of independent electrons on a finer mesh, with the empty bands raised by HSE06's shift. Tauc's line is fitted where α is 100,000 to 400,000 per cm. The index is at 1550 nm, from that spectrum alone. The index leaves out the defects' absorption, below the Tauc gap or under 0.25 eV in r²SCAN. A nearly gapless cell's index can be a fifth from the others'.", "check_against_measurements": {"summary": "Against measurements on chalcogenide films and glasses, this method's mean error, and its root-mean-square error in a change, were: density 3% low and 4% (32 cases, and 1 with no value); Young's modulus 14% low and 20% (32 cases); index 7% high and 11% (18 cases); dielectric constant κ 4% high and 24% (8 cases, and 2 with no value); Tauc gap 22% low and 29% (27 cases). Over amorphous materials of all sorts, they were 1% high and 2% for 50 bond lengths, and 1% high and 13% for 53 coordination numbers. Between like materials the Tauc gap did no better than predicting no change. There were too few cases to judge dielectric constant κ. No formation energy or thermal conductivity was compared.", "properties": {"density": {"bar": "met", "least_change_taken_as_resolved": "10%"}, "Young's modulus": {"bar": "missed, with an error in a change of 20%, against a bar of 13% and 44% for predicting no change", "least_change_taken_as_resolved": "22%"}, "refractive index": {"bar": "missed, with an error in a change of 11%, against a bar of 3.5% and 22% for predicting no change", "least_change_taken_as_resolved": "13%"}, "mean bond length": {"bar": "missed, with an error in a change of 2.7% among films, against a bar of 2% and 22% for predicting no change", "least_change_taken_as_resolved": "4%"}, "mean coordination number": {"bar": "missed, with an error in a change of 13% (15% among films), against a bar of 10% and 69% for predicting no change", "least_change_taken_as_resolved": "17%"}}, "failed": {"Tauc gap, between like materials": "an error in a change of 29%, against a bar of 9% and 24% for predicting no change"}}, "atoms_in_the_cell": {"Se": 78, "Si": 22}, "density_g_per_cm3": 3.628, "youngs_modulus_gpa": 12.47, "mean_coordination": 2.44, "mean_bond_length_angstrom": 2.308, "formation_energy_ev_per_atom": -0.255, "bulk_modulus_gpa": 9.496, "shear_modulus_gpa": 4.867, "failures": [], "structure_from_the_learned_potential": {"cubic_cell_side_angstrom": 14.534, "positions_angstrom": {"Se": [[5.703, 3.518, 7.312], [11.086, 10.395, 4.672], [5.07, 1.8, 8.781], [1.478, 6.22, 2.58], [6.918, 13.83, 14.455], [8.701, 2.175, 8.86], [2.516, 4.74, 6.148], [6.735, 7.565, 2.528], [4.753, 9.038, 8.153], [14.291, 6.353, 7.314], [6.677, 6.44, 6.018], [4.894, 5.234, 0.399], [9.434, 2.119, 0.659], [8.818, 12.181, 6.798], [2.807, 2.415, 9.219], [0.127, 0.462, 10.45], [3.792, 14.476, 11.548], [5.081, 11.007, 11.632], [9.464, 5.147, 2.556], [14.484, 13.607, 13.997], [5.618, 6.019, 3.954], [3.365, 9.278, 2.014], [13.827, 5.155, 10.981], [4.353, 3.362, 5.432], [14.05, 11.959, 5.068], [4.364, 13.259, 2.877], [8.844, 13.906, 11.545], [4.508, 12.558, 7.905], [6.162, 1.967, 2.074], [9.623, 4.941, 4.898], [10.232, 8.855, 1.625], [11.498, 12.339, 0.951], [0.541, 1.592, 6.054], [11.87, 3.413, 7.14], [5.8, 10.293, 4.817], [12.034, 7.189, 7.524], [13.706, 9.666, 13.831], [8.134, 5.755, 13.335], [1.675, 6.729, 13.554], [7.81, 13.278, 3.501], [2.433, 6.239, 9.897], [12.447, 12.096, 11.638], [1.621, 4.062, 1.65], [2.432, 9.702, 5.322], [7.138, 13.375, 9.965], [10.947, 8.859, 10.793], [11.008, 2.321, 11.784], [14.157, 9.267, 1.625], [1.47, 11.52, 11.17], [12.205, 10.989, 8.065], [3.132, 12.299, 14.456], [6.378, 2.392, 12.749], [5.112, 6.741, 7.73], [9.038, 5.764, 9.6], [0.118, 9.7, 5.206], [12.567, 6.825, 3.858], [7.369, 8.577, 10.846], [9.201, 9.209, 3.68], [10.815, 0.944, 13.701], [12.37, 3.042, 3.244], [2.302, 13.367, 8.02], [0.749, 3.709, 5.062], [5.744, 13.825, 6.347], [4.098, 9.142, 12.766], [6.415, 10.616, 0.891], [14.417, 8.812, 10.01], [0.526, 12.266, 2.922], [9.969, 1.073, 5.36], [2.108, 0.512, 4.68], [9.258, 8.531, 7.362], [0.724, 0.038, 2.859], [12.736, 5.662, 0.55], [2.42, 3.438, 12.559], [11.411, 0.003, 8.779], [9.842, 10.771, 0.347], [5.476, 5.308, 11.065], [2.524, 9.326, 7.715], [7.744, 11.466, 8.812]], "Si": [[2.711, 4.84, 14.33], [5.543, 9.493, 2.665], [13.898, 6.999, 2.0], [2.322, 0.269, 9.813], [1.437, 5.34, 11.752], [7.278, 1.539, 0.118], [10.473, 1.629, 7.513], [6.286, 14.211, 2.079], [10.99, 3.095, 5.059], [5.868, 12.548, 4.444], [11.752, 5.156, 2.553], [4.243, 10.327, 0.185], [14.497, 13.122, 11.759], [12.388, 8.908, 9.021], [6.159, 4.63, 13.131], [7.506, 6.323, 11.202], [9.961, 0.924, 10.302], [3.321, 12.344, 12.186], [9.211, 8.044, 9.625], [10.353, 10.517, 6.818], [13.007, 11.851, 13.867], [0.24, 6.619, 9.483]]}}, "structure_relaxed_by_dft": {"cubic_cell_side_angstrom": 14.584, "positions_angstrom": {"Se": [[5.607, 3.541, 7.359], [11.148, 10.439, 4.642], [4.973, 1.804, 8.804], [1.64, 6.344, 2.671], [7.078, 13.898, 14.572], [8.645, 2.231, 9.15], [2.492, 4.869, 6.153], [6.713, 7.635, 2.608], [4.717, 9.075, 8.235], [14.318, 6.273, 7.495], [6.668, 6.514, 6.114], [5.078, 5.282, 0.32], [9.448, 2.244, 0.594], [8.86, 12.214, 6.759], [2.725, 2.444, 9.3], [0.084, 0.386, 10.521], [3.816, 14.523, 11.464], [5.182, 11.039, 11.586], [9.57, 5.351, 2.533], [0.009, 13.485, 14.044], [5.536, 6.192, 4.056], [3.403, 9.42, 1.946], [13.944, 5.208, 11.209], [4.29, 3.442, 5.445], [14.175, 11.829, 5.007], [4.364, 13.363, 2.85], [8.781, 13.802, 11.531], [4.34, 12.541, 7.84], [6.108, 2.012, 2.034], [9.646, 5.207, 4.891], [10.238, 8.788, 1.652], [11.56, 12.228, 0.889], [0.614, 1.685, 6.045], [11.732, 3.509, 7.22], [5.783, 10.393, 4.822], [12.112, 7.216, 7.569], [13.843, 9.553, 13.916], [8.238, 5.691, 13.192], [1.795, 6.763, 13.738], [7.785, 13.41, 3.595], [2.452, 6.367, 10.053], [12.573, 11.99, 11.656], [1.875, 4.157, 1.839], [2.435, 9.521, 5.338], [7.133, 13.377, 9.876], [10.921, 8.912, 10.755], [11.32, 1.869, 11.885], [14.173, 9.273, 1.703], [1.562, 11.518, 11.167], [12.274, 11.043, 8.053], [3.319, 12.464, 14.408], [6.396, 2.338, 12.759], [5.094, 6.77, 7.807], [9.077, 5.8, 9.475], [0.126, 9.547, 5.116], [12.725, 6.779, 3.98], [7.376, 8.567, 10.772], [9.205, 9.303, 3.674], [10.719, 0.754, 13.868], [12.265, 3.027, 3.377], [2.191, 13.467, 7.966], [0.667, 3.824, 5.115], [5.669, 13.861, 6.402], [4.195, 9.226, 12.799], [6.518, 10.685, 0.898], [14.417, 8.865, 10.104], [0.625, 12.283, 2.882], [9.585, 1.355, 5.483], [2.112, 0.65, 4.566], [9.323, 8.581, 7.287], [0.58, 0.004, 2.891], [12.956, 5.608, 0.661], [2.531, 3.485, 12.668], [11.305, 0.037, 8.682], [9.9, 10.665, 0.297], [5.533, 5.235, 10.993], [2.48, 9.294, 7.744], [7.713, 11.466, 8.708]], "Si": [[2.855, 4.87, 14.466], [5.564, 9.602, 2.665], [14.057, 6.997, 2.108], [2.261, 0.264, 9.805], [1.528, 5.4, 11.914], [7.296, 1.578, 0.119], [10.288, 1.768, 7.618], [6.312, 14.313, 2.103], [10.828, 3.245, 5.143], [5.821, 12.646, 4.466], [11.852, 5.176, 2.629], [4.354, 10.453, 0.142], [0.011, 13.071, 11.797], [12.429, 8.968, 9.039], [6.237, 4.59, 13.065], [7.539, 6.304, 11.097], [9.96, 0.806, 10.375], [3.422, 12.385, 12.132], [9.229, 8.082, 9.534], [10.429, 10.572, 6.787], [13.113, 11.725, 13.89], [0.236, 6.654, 9.654]]}}, "run_times": ["melt and quench on a learned NEP in LAMMPS, and an anneal on PET-MAD-S 1.6, 6 runs (100 atoms): 1,118 to 1,559 s each on 4 vCPUs (AMD EPYC).", "r²SCAN+rVV10 relaxation in VASP, 6 runs (100 atoms): 556 to 1,895 s each on 16 vCPUs (AMD EPYC).", "r²SCAN response to a field in VASP, 4 runs (100 atoms): 991 to 2,544 s each on 16 vCPUs (AMD EPYC, Intel Xeon).", "r²SCAN+rVV10 force constants in VASP, 4 runs (100 atoms): 548 to 1,164 s each on 16 vCPUs (AMD EPYC, Intel Xeon).", "r²SCAN+rVV10 elastic constants in VASP, 6 runs (100 atoms): 873 to 1,424 s each on 16 vCPUs (AMD EPYC).", "HSE06 levels in VASP, 4 runs (100 atoms): 132 to 187 s each on 16 vCPUs (AMD EPYC, Intel Xeon).", "r²SCAN optical spectrum in VASP, 4 runs (100 atoms): 387 to 1,063 s each on 16 vCPUs (AMD EPYC, Intel Xeon)."]}